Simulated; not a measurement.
{"formula": "Tl2B2Se7", "space_group": "C2/c", "property": "phonon spectrum", "method": {"name": "harmonic phonons by finite displacements in r²SCAN+rVV10", "program": "The DFT code for the forces and phonopy 4.13 for the interpolation, with our own scripts for the force constants and sums", "known_error": "In our tests of r²SCAN on insulators without moments, the highest optical frequency at Γ, without any longitudinal shift, was typically 1.3% from the measured one (91 crystals) and the entropy at 298 K 1.2% (62), with nine in ten within about 6 and 4%, but one soft polar mode was 30% too low."}, "notes": ["The force constants are from frozen waves at 6 distinct wavevectors, on a superlattice that is at least 14 Å across.", "The LO–TO splitting is from Born charges and ε∞ found by perturbation theory with r²SCAN.", "The optical frequencies at Γ are without the shift of the longitudinal modes.", "The sums over the modes are given whether or not the crystal survives to each temperature, and leave out anharmonicity and thermal expansion.", "An instability between the calculated wavevectors could be missed, as could a weak one to a uniform strain.", "The Debye temperature is that of a Debye spectrum with the same mean frequency, and can lie far from the usual one, which rests on the sound waves.", "The dispersion's lines are in the reciprocal axes of the conventional cell, and run from Γ up to the wave that doubles the primitive cell. A point with * is interpolated, which is least sure for the lowest branches, and can make a real mode imaginary. At ζ = 0 the longitudinal modes have their shift for that direction.", "Wavevectors q are in the reciprocal axes of the conventional cell.", "The vibrations are calculated without spin–orbit coupling, which can shift them with such heavy atoms.", "The remaining notes are on the crystal's structure and ground state.", "The gap in r²SCAN+rVV10 is typically 20 to 30% too narrow, by our tests."], "values": {"has_imaginary_modes": false, "highest_frequency_cm-1": 658, "optical_frequencies_at_gamma_cm-1": [30, 31, 32, 33, 34, 38, 39, 41, 42, 43, 49, 49, 53, 61, 64, 65, 67, 68, 69, 72, 91, 94, 95, 105, 108, 114, 115, 125, 127, 129, 133, 136, 144, 150, 158, 161, 169, 178, 187, 199, 207, 220, 223, 227, 232, 252, 254, 260, 264, 269, 269, 550, 550, 576, 582, 590, 592, 620, 625, 626, 634, 644, 657], "highest_longitudinal_frequency_at_gamma_cm-1": 658, "frequencies_at_zone_boundary_cm-1": {"q = (1/2, 1/2, 1/2)": [14, 22, 25, 27, 32, 34, 34, 35, 37, 37, 42, 44, 49, 50, 52, 54, 60, 65, 66, 67, 70, 73, 80, 90, 96, 97, 105, 107, 113, 115, 124, 127, 131, 134, 138, 142, 154, 157, 159, 169, 177, 187, 198, 207, 221, 222, 227, 232, 252, 254, 260, 263, 269, 269, 551, 552, 574, 576, 592, 593, 622, 626, 628, 633, 649, 651], "q = (1, 0, 1/2)": [16, 16, 24, 24, 32, 32, 36, 36, 40, 40, 45, 45, 47, 47, 53, 53, 61, 61, 68, 68, 74, 74, 79, 79, 93, 93, 101, 101, 117, 117, 128, 128, 131, 131, 139, 139, 156, 156, 167, 167, 182, 182, 202, 202, 220, 220, 231, 231, 254, 254, 261, 261, 269, 269, 550, 550, 580, 580, 592, 592, 623, 623, 638, 638, 650, 650], "q = (1/2, 1/2, 0)": [20, 24, 25, 27, 28, 33, 37, 37, 38, 41, 41, 45, 50, 50, 53, 54, 61, 62, 64, 69, 73, 77, 81, 81, 92, 94, 100, 102, 116, 117, 127, 128, 130, 131, 139, 142, 154, 155, 166, 167, 181, 183, 201, 201, 221, 222, 230, 230, 253, 253, 261, 262, 269, 269, 551, 552, 573, 577, 592, 593, 623, 624, 630, 631, 649, 650], "q = (0, 0, 1/2)": [22, 22, 23, 23, 33, 33, 35, 35, 38, 38, 43, 43, 46, 46, 53, 53, 62, 62, 64, 64, 75, 75, 80, 80, 92, 92, 100, 100, 117, 117, 129, 129, 131, 131, 143, 143, 154, 154, 167, 167, 183, 183, 202, 202, 222, 222, 230, 230, 253, 253, 262, 262, 269, 269, 552, 552, 579, 579, 591, 591, 623, 623, 630, 630, 650, 650], "q = (1, 0, 0)": [23, 25, 27, 29, 29, 29, 33, 34, 35, 38, 42, 42, 46, 51, 54, 58, 58, 61, 67, 68, 70, 71, 76, 91, 94, 97, 104, 106, 114, 114, 124, 130, 132, 136, 138, 139, 156, 156, 159, 169, 175, 186, 199, 206, 221, 221, 227, 233, 253, 254, 260, 263, 269, 269, 549, 552, 580, 580, 590, 593, 624, 627, 631, 635, 649, 651]}, "dispersion_cm-1": {"(ζ, 0, 0)": {"ζ = 0": [0, 0, 0, 30, 31, 32, 34, 34, 37, 39, 42, 43, 47, 49, 49, 53, 63, 63, 65, 67, 68, 69, 72, 91, 94, 95, 105, 108, 114, 115, 125, 127, 129, 135, 137, 144, 150, 158, 161, 169, 178, 187, 199, 208, 220, 223, 228, 232, 252, 255, 260, 264, 269, 269, 550, 553, 576, 582, 591, 592, 620, 625, 627, 634, 644, 657], "ζ = 1/2*": [14, 17, 29, 30, 32, 32, 33, 35, 38, 39, 41, 46, 46, 51, 52, 54, 59, 62, 66, 69, 72, 75, 80, 80, 92, 92, 100, 100, 117, 117, 127, 130, 131, 131, 138, 142, 152, 157, 166, 167, 182, 183, 201, 202, 220, 222, 230, 231, 253, 254, 262, 262, 269, 269, 550, 553, 578, 580, 591, 592, 622, 624, 632, 636, 647, 652], "ζ = 1": [23, 25, 27, 29, 29, 29, 33, 34, 35, 38, 42, 42, 46, 51, 54, 58, 58, 61, 67, 68, 70, 71, 76, 91, 94, 97, 104, 106, 114, 114, 124, 130, 132, 136, 138, 139, 156, 156, 159, 169, 175, 186, 199, 206, 221, 221, 227, 233, 253, 254, 260, 263, 269, 269, 549, 552, 580, 580, 590, 593, 624, 627, 631, 635, 649, 651]}, "(0, ζ, 0)": {"ζ = 0": [0, 0, 0, 30, 31, 33, 33, 34, 37, 39, 41, 42, 43, 49, 50, 61, 63, 65, 67, 68, 68, 69, 72, 91, 94, 95, 105, 109, 114, 115, 125, 127, 131, 133, 135, 144, 150, 158, 161, 169, 178, 187, 199, 207, 220, 223, 227, 232, 252, 254, 260, 264, 269, 269, 550, 550, 576, 582, 590, 592, 620, 625, 626, 635, 644, 658], "ζ = 1/2*": [16, 24, 25, 28, 29, 34, 34, 35, 39, 40, 42, 45, 46, 48, 52, 55, 56, 63, 66, 69, 71, 74, 79, 90, 95, 97, 105, 107, 113, 115, 124, 128, 131, 133, 139, 143, 154, 157, 159, 169, 177, 187, 198, 207, 221, 222, 227, 233, 252, 254, 260, 263, 269, 269, 551, 553, 573, 577, 591, 593, 623, 626, 629, 632, 649, 651], "ζ = 1": [23, 25, 27, 29, 29, 29, 33, 34, 35, 38, 42, 42, 46, 51, 54, 58, 58, 61, 67, 68, 70, 71, 76, 91, 94, 97, 104, 106, 114, 114, 124, 130, 132, 136, 138, 139, 156, 156, 159, 169, 175, 186, 199, 206, 221, 221, 227, 233, 253, 254, 260, 263, 269, 269, 549, 552, 580, 580, 590, 593, 624, 627, 631, 635, 649, 651]}, "(0, 0, ζ)": {"ζ = 0": [0, 0, 0, 30, 31, 32, 33, 34, 37, 39, 41, 42, 43, 49, 53, 55, 63, 64, 65, 67, 68, 69, 74, 91, 94, 95, 105, 108, 114, 115, 125, 127, 129, 135, 138, 144, 150, 158, 161, 169, 178, 187, 199, 208, 220, 223, 228, 232, 252, 255, 260, 264, 269, 269, 550, 554, 576, 582, 591, 592, 620, 625, 628, 634, 644, 657], "ζ = 1/4*": [12, 13, 22, 28, 30, 32, 33, 36, 37, 40, 41, 42, 43, 50, 53, 54, 63, 63, 65, 66, 68, 72, 76, 91, 92, 95, 98, 103, 115, 118, 127, 128, 129, 134, 141, 144, 151, 157, 163, 169, 180, 186, 199, 206, 221, 223, 228, 231, 252, 255, 261, 263, 269, 269, 551, 554, 577, 581, 591, 592, 621, 625, 628, 633, 646, 655], "ζ = 1/2": [22, 22, 23, 23, 33, 33, 35, 35, 38, 38, 43, 43, 46, 46, 53, 53, 62, 62, 64, 64, 75, 75, 80, 80, 92, 92, 100, 100, 117, 117, 129, 129, 131, 131, 143, 143, 154, 154, 167, 167, 183, 183, 202, 202, 222, 222, 230, 230, 253, 253, 262, 262, 269, 269, 552, 552, 579, 579, 591, 591, 623, 623, 630, 630, 650, 650]}}, "density_of_states": {"bin_width_cm-1": 40, "percent_of_modes": [15, 20, 11, 12, 7, 8, 9, 0, 0, 0, 0, 0, 0, 3, 6, 6, 3]}, "mean_frequency_cm-1": 208, "mean_frequency_by_element_cm-1": {"Tl": 41, "B": 576, "Se": 150}, "debye_temperature_of_the_mean_frequency_K": 398, "widest_gap_cm-1": 280, "branch_groups": [{"branches": 42, "range_cm-1": [0, 187], "kinetic_energy_percent": {"Se": 70, "Tl": 29}}, {"branches": 2, "range_cm-1": [198, 208], "kinetic_energy_percent": {"Se": 98}}, {"branches": 4, "range_cm-1": [220, 233], "kinetic_energy_percent": {"Se": 100}}, {"branches": 6, "range_cm-1": [252, 269], "kinetic_energy_percent": {"Se": 100}}, {"branches": 2, "range_cm-1": [549, 555], "kinetic_energy_percent": {"B": 93}}, {"branches": 2, "range_cm-1": [573, 582], "kinetic_energy_percent": {"B": 96}}, {"branches": 2, "range_cm-1": [590, 593], "kinetic_energy_percent": {"B": 94}}, {"branches": 6, "range_cm-1": [620, 658], "kinetic_energy_percent": {"B": 94}}], "zero_point_energy_meV_per_atom": 38.6, "vibrational_free_energy_meV_per_atom": {"50 K": 37, "100 K": 30, "200 K": 5, "298 K": -30, "600 K": -178, "1000 K": -432}, "vibrational_entropy_J_per_K_mol_atoms": {"50 K": 8.6, "100 K": 17.5, "200 K": 29.9, "298 K": 38.3, "600 K": 54.5, "1000 K": 66.9}, "isochoric_heat_capacity_J_per_K_mol_atoms": {"50 K": 10.2, "100 K": 15.6, "200 K": 19.9, "298 K": 22.0, "600 K": 24.0, "1000 K": 24.6}, "isochoric_specific_heat_at_298_K_J_per_g_K": 0.246, "mean_on_site_force_constant_N_per_m": {"Tl": 24, "B": 220, "Se": 146}, "rms_displacement_along_one_axis_at_298_K_Å": {"Tl": 0.189, "B": 0.138, "Se": 0.148}, "rms_displacement_along_one_axis_at_0_K_Å": {"Tl": 0.049, "B": 0.061, "Se": 0.048}, "rms_displacement_by_axis_at_298_K_Å": {"Tl": {"a": 0.208, "b": 0.189, "c": 0.177}, "B": {"a": 0.146, "b": 0.145, "c": 0.145}, "Se": {"a": 0.155, "b": 0.157, "c": 0.153}}}, "structure": {"cell": {"a": 15.244, "b": 7.081, "c": 11.913, "beta": 119.24}, "sites": [["Tl", "8f", 0.1064, 0.2257, 0.0276], ["B", "8f", 0.1163, 0.2778, 0.3497], ["Se", "4e", 0, 0.4657, 0.25], ["Se", "8f", 0.0839, 0.0143, 0.2685], ["Se", "8f", 0.1283, 0.301, 0.5275], ["Se", "8f", 0.2316, 0.3891, 0.3301]], "relaxed_in": "r²SCAN+rVV10", "starting_structure": "a measured one from the Crystallography Open Database"}, "ground_state": {"method": "r²SCAN+rVV10", "program": "dft", "energy_above_hull_meV_per_atom": 0, "magnetic_order": "none"}, "notes_on_the_results": {"notes": ["The zone's boundary is listed only where a wave doubles the cell. The softest mode there has 56% of its kinetic energy on Se and 42% on Tl, and moves the atoms mostly along a."]}, "run_times": {"this_property": ["r²SCAN+rVV10 single point, 152 runs: from 19 s (22 atoms, 64 k-points) to 2.3 min (44 atoms, 32 k-points) on 16 vCPUs, summing to 2.8 h.", "r²SCAN DFPT permittivity and Born charges with their ground state (22 atoms, 30 k-points, further k-points of its own for the field's response): 3.7 min on 16 vCPUs (Intel Xeon).", "phonopy, phonon spectrum and thermal properties from given force constants (22 atoms): 7 s on 4 vCPUs (AMD EPYC).", "phonopy, phonon density of states from given force constants (22 atoms): 4 s on 4 vCPUs (AMD EPYC).", "phonopy, phonon dispersion from given force constants (22 atoms): 2 s on 4 vCPUs (AMD EPYC).", "Together these used 46 vCPU-hours."]}}